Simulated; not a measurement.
{"formula": "HgZnS2", "space_group": "Pmn2_1", "property": "Seebeck coefficient against doping and temperature", "of": {"carriers": "electrons"}, "method": {"name": "Boltzmann equation at a constant relaxation time, on r²SCAN's bands with spin–orbit coupling", "program": "The DFT code and BoltzTraP2 26.3.1", "known_error": "In our tests on 18 doped crystals with gaps under 1 eV in r²SCAN, it missed 76 measured coefficients by 24 μV/K in the median, and nine in ten by under 100. Our checks add no k-points between the lines that a note describes, so a value can occasionally be off by several times what they show, above all where many bands cross near an edge, as in a supercell."}, "notes": ["Each mass is that of one parabolic band with as many electrons and the same conductivity or Seebeck coefficient. Those are of the electrons alone, and count the undoped crystal's own among them.", "The values without an axis are for grains of all orientations side by side.", "While one sign of carrier conducts, the coefficient depends on how the relaxation time changes with energy, and not on its length. The second set of values has scattering in proportion to the density of states, which in doped crystals missed measurements by more, nearly always falling short, and sometimes had the wrong sign.", "The highest power factor is sought among the dopings of 10¹⁷ to 10²¹ per cm³ that give the coefficient the carriers' own sign, and leave the Fermi level within 0.5 eV of the gap.", "Doping only moves the Fermi level in the static crystal's bands, which is crude at 10²¹ per cm³. Phonon drag and polarons are left out, and whether the crystal can be so doped or so heated isn't calculated."], "caution": "Some of these results are doubtful; see the notes after them.", "values": {"net_doping_per_cm3": [1e+18, 1e+19, 1e+20, 1e+21], "seebeck_coefficient_microvolt_per_K": {"300 K": [-226, -79, -24, null], "600 K": [-318, -144, -48, null], "900 K": [-370, -194, -72, null]}, "seebeck_coefficient_with_scattering_by_density_of_states_microvolt_per_K": {"300 K": [-176, -42, -3, null], "600 K": [-258, -88, -7, null], "900 K": [-308, -128, -15, null]}, "seebeck_coefficient_by_axis_microvolt_per_K": {"a": {"300 K": [-225, -79, -23, null], "600 K": [-317, -143, -47, null], "900 K": [-362, -193, -71, null]}, "b": {"300 K": [-226, -80, -24, null], "600 K": [-319, -145, -49, null], "900 K": [-375, -195, -73, null]}, "c": {"300 K": [-226, -80, -24, null], "600 K": [-319, -144, -47, null], "900 K": [-371, -194, -71, null]}}, "conductivity_over_relaxation_time_1e18_per_ohm_m_s": {"300 K": [0.22, 1.9, 12, null], "600 K": [0.19, 1.7, 11, null], "900 K": [0.18, 1.6, 11, null]}, "conductivity_over_relaxation_time_by_axis_1e18_per_ohm_m_s": {"a": {"300 K": [0.21, 1.8, 11, null], "600 K": [0.18, 1.6, 11, null], "900 K": [0.17, 1.5, 10, null]}, "b": {"300 K": [0.24, 2.1, 13, null], "600 K": [0.21, 1.9, 13, null], "900 K": [0.19, 1.8, 13, null]}, "c": {"300 K": [0.2, 1.8, 11, null], "600 K": [0.18, 1.6, 11, null], "900 K": [0.17, 1.5, 10, null]}}, "undoped_seebeck_coefficient_microvolt_per_K": {"600 K": -495, "900 K": -328}, "undoped_seebeck_coefficient_with_scattering_by_density_of_states_microvolt_per_K": {"600 K": -699, "900 K": -459}, "undoped_seebeck_coefficient_by_axis_microvolt_per_K": {"a": {"600 K": -246, "900 K": -172}, "b": {"600 K": -733, "900 K": -478}, "c": {"600 K": -556, "900 K": -356}}, "undoped_conductivity_over_relaxation_time_1e18_per_ohm_m_s": {"600 K": 0.0012, "900 K": 0.033}, "undoped_conductivity_over_relaxation_time_by_axis_1e18_per_ohm_m_s": {"a": {"600 K": 0.0014, "900 K": 0.037}, "b": {"600 K": 0.0011, "900 K": 0.033}, "c": {"600 K": 0.0011, "900 K": 0.031}}, "undoped_carriers_of_each_sign_per_cm3": {"600 K": 5200000000000000.0, "900 K": 1.6e+17}, "fermi_level_above_the_conduction_band_bottom_eV": {"300 K": [0.01, 0.12, 0.45, null], "600 K": [-0.06, 0.1, 0.44, null], "900 K": [-0.14, 0.06, 0.42, null]}, "conductivity_mass_in_electron_masses": {"300 K": [0.13, 0.15, 0.24, null], "600 K": [0.15, 0.16, 0.25, null], "900 K": [0.16, 0.18, 0.25, null]}, "seebeck_mass_in_electron_masses": {"300 K": [0.12, 0.13, 0.17, null], "600 K": [0.13, 0.13, 0.17, null], "900 K": [0.14, 0.14, 0.18, null]}, "highest_power_factor_over_relaxation_time_1e10_W_per_m_K2_s": {"300 K": 1.3, "600 K": 3.6, "900 K": 6.6}, "doping_at_that_power_factor_per_cm3": {"300 K": 3e+18, "600 K": 1e+19, "900 K": 3e+19}, "seebeck_coefficient_at_that_power_factor_microvolt_per_K": {"300 K": -138, "600 K": -135, "900 K": -134}, "gap_of_these_bands_eV": 0.86}, "structure": {"cell": {"a": 3.959, "b": 8.032, "c": 5.66}, "sites": [["Hg", "2a", 0, 0.1402, 0], ["Zn", "2a", 0, 0.6165, 0.0062], ["S", "2a", 0, 0.3956, 0.7342], ["S", "2a", 0, 0.8606, 0.7869]], "relaxed_in": "r²SCAN", "starting_structure": "a calculated one from the Alexandria database"}, "ground_state": {"method": "r²SCAN", "program": "dft", "energy_above_hull_meV_per_atom": 31, "magnetic_order": "none"}, "notes_on_the_results": {"notes": ["The bands have a gap of 0.86 eV, against a gap of 0.87 eV without spin–orbit coupling.", "Within 0.3 eV of their bottom, the conduction bands have minima at Γ (one valley).", "The sums count the calculated bands' states within 1.2 eV of the band edges, with BoltzTraP2's limit on the Fermi function's argument (fd._FD_XMAX) set to 60. For the second set, our script finds the mean squared velocity at each energy in bins of 0.005 meV, on up to eight randomly shifted k-meshes.", "BoltzTraP2 interpolated the bands from 617 k-points that symmetry leaves distinct, and misses further points near the edges by about 1 meV. The crystal's lattice planes lie up to 8.0 Å apart, so each k-point near a band edge was put on a line of 12 across the zone, at right angles to those planes. As a check, the sums were repeated with lines of half as many, and with a Fourier series that is smoother from one line to the next, each time with other random shifts. That changes the given tables of Seebeck coefficients and conductivities by 2% or less, with a coefficient's size taken as at least 86 μV/K and at most 500.", "The undoped values hang on the gap, and the coefficient above all on the assumption that electrons and holes have the same relaxation time. At 600 K they hold only for a perfect crystal, since a real one's defects can outnumber so few carriers. At 300 K so few carriers cross the gap that they aren't given.", "A null Seebeck coefficient at one doping is where the Fermi level would lie over 0.5 eV beyond the gap, which wasn't calculated.", "The remaining notes are on the crystal's structure and ground state.", "Without spin–orbit coupling, a narrow gap in r²SCAN of a compound of Sb, Te, Hg or Tl can be too wide as well as too narrow."]}, "run_times": {"this_property": ["r²SCAN+SOC single point with band energies, 4 runs (8 atoms, 108 k-points): from 16 s (bands at 51 k-points) to 22 s (bands at 98 k-points) on 16 vCPUs (AMD EPYC), summing to 80 s.", "r²SCAN+SOC single point with band energies, 2 runs (8 atoms, 108 k-points): 3.1 min (bands at 180 k-points) and 3.3 min (bands at 181 k-points) on 4 vCPUs (Intel Xeon).", "BoltzTraP2, band interpolation and Boltzmann transport, 3 runs (8 atoms, 10 bands): from 17 s (617 irreducible k-points) to 31 s (475 irreducible k-points) on 4 vCPUs (AMD EPYC), summing to 79 s.", "BoltzTraP2, band interpolation and search for valleys (8 atoms, 10 bands, 262 irreducible k-points): 12 s on 4 vCPUs (Intel Xeon).", "Together these used 53 vCPU-minutes."]}}